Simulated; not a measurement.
{"property": "core-level binding energies and their shifts (XPS)", "surface": "hydroxylated monoclinic HfO₂(-111), with 2.3 terminal OH, 2.3 bridging OH and 2.3 H₂O per nm²", "species": "What this step leaves on the surface.", "step": "First ligand exchange, on hydroxylated monoclinic HfO₂(-111), with 2.3 terminal OH, 2.3 bridging OH and 2.3 H₂O per nm²: Ta(NMe₂)₅ binds at O–H and loses NMe₂ as HNMe₂", "equation": "O–H* + Ta(NMe₂)₅ → O–Ta(NMe₂)₄* + HNMe₂", "notation": "A star marks what is bound to the surface. NMe₂ is dimethylamido.", "molecules": ["Ta(NMe₂)₅, pentakis(dimethylamido)tantalum (PDMAT)", "HNMe₂, dimethylamine"], "structure_from": "r²SCAN+rVV10 in our DFT code relaxed it, after a search with a learned potential. In that functional the step's energy is -1.51 eV, where a negative one is downhill. That doesn't show that the step occurs, and the product may have lower forms.", "series": ["Core levels after a step on several surfaces: Ta(NMe₂)₅ binds at X–H and loses NMe₂ as HNMe₂, changing the surface"], "slab": "The slab was cut from the bulk crystal, with 3 trilayers, of which the lowest is held. Water was partly split on it, at places that were sought with the learned potential PET-MAD and ranked in r²SCAN+rVV10. Its back has the same ending, which is held too. Here its cell has 84 O, 36 Hf, 47 H, Ta, 8 C and 4 N in all, on 1.31 nm², which makes 0.76 of the added species per nm².", "definition": "A binding energy is the energy that takes one electron out of that atom's core shell, with the other electrons relaxed and the nuclei held, as in the main line of an X-ray photoelectron spectrum (XPS). It counts from the clean face's vacuum level, with the substrate's own lines held where they are on the clean face, as spectra are aligned in practice. A measured spectrum counts from the sample's Fermi level, and so lies several eV lower, so it's the distances between the lines here, the substrate's included, that compare with one. A shift is this line less the other, so that a positive one is a higher binding energy. Its initial-state part is the change in the depth of the shell's Kohn–Sham level without a hole, and its final-state part is the rest, which is negative where the hole is better screened. Satellites, multiplets and vibrations are left out.", "method": "Plane-wave PAW DFT in VASP 6.6.1, in r²SCAN, HSE06 and PBEsol, all on that one structure, with a cutoff of 450 eV, real-space projectors, Gaussian smearing of 0.05 eV, the Γ point, and the Coulomb kernel cut off across the vacuum. The PAW files are O, Hf_sv_GW, H, Ta_pv, C and N_GW. Each energy is the difference of two self-consistent total energies, with and without the hole (ΔSCF). The hole is spherical and has no spin, and the rest of the core is frozen. The runs have no spin. The electron leaves the slab. Our own classical correction turns the thin slab, with a hole in every cell, into a thick solid with one hole. It treats the hole as a charge in a layered dielectric (after Komsa and Pasquarello, Phys. Rev. Lett. 110, 095505, 2013), whose permittivity is the slab's own answer to a field in r²SCAN. With a hole the bands' fillings are held, with few or no empty bands, so VASP's warnings of too few bands and of their order are expected. The energy is minimised until a step gains under 3 meV, or for at most 16 steps (twice, if those still gain over 30), in PBEsol from the ground state's orbitals, and then in each other functional from the last one's. That aims at the state which grows out of the ground state, though where the hole pulls an empty level down, electrons can drift into it. Charges are Bader's, from critic2, and count the hole's own. They're only a rough guide to a shift, since a hole makes its atom's basin swell, and the border between two atoms of one element moves easily. So a species' gain of Bader electrons overstates what the hole draws from the slab, most of all where its atom is bonded to the surface. A bond here is a distance within about 0.4 Å of the sum of two covalent radii.", "scale": "The calculation gives only differences, so each functional is made to match one measured line of each element, which no shift depends on: Ta 4f7/2 at 21.6 eV from the Fermi level in tantalum (as given by the X-Ray Data Booklet), with HSE06 made to match r²SCAN on TaCl5 gas instead; N 1s at 405.52 eV in NH3 gas (as given by Jana and Herbert, 2023); C 1s at 290.84 eV in CH4 gas (as given by Wang and Chong, 2025); Hf 4f7/2 at 14.2 eV from the Fermi level in hafnium (as given by the X-Ray Data Booklet), with HSE06 made to match r²SCAN on HfCl4 gas instead; O 1s at 539.9 eV in H2O gas (as given by Ozaki et al., 2016). ", "known_errors": "Our lab check was on OH, water and small molecules on oxides, half of them on TiO₂. r²SCAN missed 14 measured shifts between two lines of one element in one sample by 0.30 eV on average, or 11% of their mean size (HSE06 by 0.31 eV and PBEsol by 0.29 eV), and by 1.1 at most, and had the right sign in 14 of the 14 of 0.2 eV or more. It missed 4 distances between lines of unlike elements by 0.34 eV on average, or 0.16% (HSE06 by 0.26 eV and PBEsol by 0.53 eV), and by 0.5 at most. That met our own marks. It had no case like this one, with such a species on this sort of substrate, so these values' errors may be larger. A transition metal's own line in a compound is less sure: r²SCAN missed 6 measured shifts of Ti, Cr, Fe and Co between gases by 0.45 eV on average, or 18% (HSE06 by 0.30 eV). The scale of Ta and Hf is set in a metallic crystal, and carries over to other materials less well. On such scales r²SCAN's binding energies of gases were off from measurements by -0.1 to +0.1 eV for Sn, -1.2 to -0.3 eV for Ti, -1.1 to -0.3 eV for Cr, +0.3 to +0.4 eV for Fe and +0.2 to +0.9 eV for Co (at most 0.3%), and no other element was tested. A distance between such a line and another element's has that error too, and shifts between like compounds should be surer. On the molecules by which we chose the PAW files, r²SCAN's shifts differed on average from those of all-electron PySCF, whose whole core relaxes, by 0.19 eV for Ta (6%; 3 molecules; 0.07 eV in the final-state part alone), 0.04 eV for N (1%; 8 molecules; 0.02 eV in the final-state part alone), 0.05 eV for C (1%; 10 molecules; 0.03 eV in the final-state part alone), 0.04 eV for Hf (2%; 3 molecules; 0.25 eV in the final-state part alone) and 0.03 eV for O (2%; 8 molecules; 0.05 eV in the final-state part alone). In tests on a few insulators and semiconductors, a line moved by 0.03 eV on average and 0.16 at most with the holes twice as far apart, at the same coverage (21 holes, in PBEsol); by 0.03 eV on average and 0.10 at most with a thicker slab (9 holes, in PBEsol); by 0.01 eV on average and 0.08 at most with a finer k-mesh (15 holes, in PBEsol); by 0.03 eV on average and 0.13 at most with a cutoff of 600 eV and exact projectors (9 holes, in r²SCAN). Between our thin slabs of one compound, the distance of the substrate's own lines from each other varies by up to about 0.4 eV (0.7 in SrTiO₃). No shift of a surface species from a free molecule was checked against measurements, and such a one also has the error of the face's vacuum level. The lines are for this coverage, and include the field of the species in the other cells. In three PBEsol tests outside metals, a quarter of the coverage moved a line by 0.14 to 0.37 eV, or 14 to 27% of the species' change to the vacuum level. A line also depends on its structure: bonds 0.02 Å shorter moved one molecule's Hf 4f by 0.22 eV.", "substrate": {"about": "Its own lines are of a hole on one atom near the clean slab's middle, which is only 5 Å under its outermost atoms, moved by their initial-state shifts to the mean of that element's atoms there.", "binding_energy_eV": {"Hf 4f7/2": {"r²SCAN": 20.85, "HSE06": 20.83, "PBEsol": 20.5}, "O 1s": {"r²SCAN": 534.74, "HSE06": 534.72, "PBEsol": 534.89}}, "standard_deviation_of_those_atoms'_levels_in_r²SCAN_eV": {"Hf": 0.04, "O": 0.27}, "electronic_permittivity_in_the_slab's_middle_in_r²SCAN": 4.5, "change_of_the_vacuum_level_from_the_clean_face's_in_r²SCAN_eV": -0.45}, "lines": [{"line": "Ta 4f7/2", "atom": "Ta1", "which_is": "Ta in C8H24N4Ta, bonded to 4 N, and to 2 O of the surface", "atoms_like_it_with_itself": 1, "bond_lengths_ang": {"N": [2.02, 2.11, 2.14, 2.3], "surface O": [1.9, 2.17]}, "height_over_the_clean_face's_outermost_heavy_atom_ang": 0.8, "binding_energy_eV": {"r²SCAN": 30.2, "HSE06": 30.24, "PBEsol": 29.65}, "shifts": [{"from": "free Ta(NMe2)5's Ta bonded to 5 N", "eV": {"r²SCAN": 0.82, "HSE06": 0.9, "PBEsol": 0.75}, "initial-state_part_in_r²SCAN_eV": 1.69, "final-state_part_in_r²SCAN_eV": -0.87}], "in_r²SCAN": {"bader_charge_without_and_with_the_hole_e": [2.73, 2.47], "species'_gain_of_bader_electrons_with_the_hole": 0.42, "correction_for_the_hole's_images_already_included_eV": 2.85}}, {"line": "N 1s", "atom": "N2", "which_is": "N in C8H24N4Ta, bonded to 2 C and Ta, and to Hf of the surface", "atoms_like_it_with_itself": 1, "bond_lengths_ang": {"C": [1.48, 1.49], "Ta": [2.3], "surface Hf": [2.36]}, "height_over_the_clean_face's_outermost_heavy_atom_ang": 0.5, "binding_energy_eV": {"r²SCAN": 402.42, "HSE06": 402.52, "PBEsol": 402.57}, "shifts": [{"from": "free Ta(NMe2)5's N bonded to 2 C and Ta (the mean of 5 such atoms, at 402.88 eV in r²SCAN, which lie from 402.74 to 403.32)", "eV": {"r²SCAN": -0.46, "HSE06": -0.42, "PBEsol": -0.49}, "initial-state_part_in_r²SCAN_eV": 0.51, "final-state_part_in_r²SCAN_eV": -0.97}], "in_r²SCAN": {"bader_charge_without_and_with_the_hole_e": [-1.29, -1.2], "species'_gain_of_bader_electrons_with_the_hole": 0.22, "correction_for_the_hole's_images_already_included_eV": 2.79}}, {"line": "C 1s", "atom": "C3", "which_is": "C in C8H24N4Ta, bonded to 3 H and N", "atoms_like_it_with_itself": 8, "bond_lengths_ang": {"H": [1.09, 1.1, 1.1], "N": [1.47]}, "height_over_the_clean_face's_outermost_heavy_atom_ang": 1.6, "binding_energy_eV": {"r²SCAN": 290.03, "HSE06": 290.06, "PBEsol": 289.97}, "shifts": [{"from": "free Ta(NMe2)5's C bonded to 3 H and N", "eV": {"r²SCAN": -0.64, "HSE06": -0.63, "PBEsol": -0.68}, "initial-state_part_in_r²SCAN_eV": 0.34, "final-state_part_in_r²SCAN_eV": -0.98}], "in_r²SCAN": {"bader_charge_without_and_with_the_hole_e": [0.3, -0.79], "species'_gain_of_bader_electrons_with_the_hole": 0.12, "range_of_the_like_atoms'_initial-state_shifts_from_this_one_eV": [-0.59, 0.26], "correction_for_the_hole's_images_already_included_eV": 2.89}}, {"line": "N 1s", "atom": "N4", "which_is": "N in C8H24N4Ta, bonded to 2 C and Ta", "atoms_like_it_with_itself": 3, "bond_lengths_ang": {"C": [1.46, 1.46], "Ta": [2.02]}, "height_over_the_clean_face's_outermost_heavy_atom_ang": 2.5, "binding_energy_eV": {"r²SCAN": 402.63, "HSE06": 402.7, "PBEsol": 402.79}, "shifts": [{"from": "free Ta(NMe2)5's N bonded to 2 C and Ta (the mean of 5 such atoms, at 402.88 eV in r²SCAN, which lie from 402.74 to 403.32)", "eV": {"r²SCAN": -0.25, "HSE06": -0.24, "PBEsol": -0.27}, "initial-state_part_in_r²SCAN_eV": 0.76, "final-state_part_in_r²SCAN_eV": -1.01}], "in_r²SCAN": {"bader_charge_without_and_with_the_hole_e": [-1.23, -1.18], "species'_gain_of_bader_electrons_with_the_hole": 0.22, "range_of_the_like_atoms'_initial-state_shifts_from_this_one_eV": [-0.25, 0.06], "correction_for_the_hole's_images_already_included_eV": 2.96}}, {"line": "Hf 4f7/2", "atom": "Hf5", "which_is": "surface Hf bonded to 6 O, and to N of the species", "atoms_like_it_with_itself": 1, "bond_lengths_ang": {"O": [2.01, 2.13, 2.14, 2.15, 2.17, 2.49], "species N": [2.36]}, "height_over_the_clean_face's_outermost_heavy_atom_ang": -1.8, "binding_energy_eV": {"r²SCAN": 21.02, "HSE06": 21.04, "PBEsol": 20.65}, "shifts": [{"from": "the substrate's own line", "eV": {"r²SCAN": 0.17, "HSE06": 0.21, "PBEsol": 0.15}, "initial-state_part_in_r²SCAN_eV": 0.2, "final-state_part_in_r²SCAN_eV": -0.03}], "in_r²SCAN": {"bader_charge_without_and_with_the_hole_e": [2.64, 2.75], "correction_for_the_hole's_images_already_included_eV": 2.59}}, {"line": "O 1s", "atom": "O6", "which_is": "surface O bonded to 3 Hf, and to Ta of the species", "atoms_like_it_with_itself": 1, "bond_lengths_ang": {"Hf": [2.21, 2.34, 2.49], "species Ta": [2.17]}, "height_over_the_clean_face's_outermost_heavy_atom_ang": -1.2, "binding_energy_eV": {"r²SCAN": 534.79, "HSE06": 534.8, "PBEsol": 534.88}, "shifts": [{"from": "the substrate's own line", "eV": {"r²SCAN": 0.05, "HSE06": 0.08, "PBEsol": 0.0}, "initial-state_part_in_r²SCAN_eV": 0.29, "final-state_part_in_r²SCAN_eV": -0.24}], "in_r²SCAN": {"bader_charge_without_and_with_the_hole_e": [-1.37, -0.84], "correction_for_the_hole's_images_already_included_eV": 2.65}}, {"line": "O 1s", "atom": "O7", "which_is": "surface O bonded to Hf, and to Ta of the species", "atoms_like_it_with_itself": 1, "bond_lengths_ang": {"Hf": [2.11], "species Ta": [1.9]}, "hydrogen_bonds": ["accepted from O, 1.56 Å from the H"], "height_over_the_clean_face's_outermost_heavy_atom_ang": -0.3, "binding_energy_eV": {"r²SCAN": 534.79, "HSE06": 534.77, "PBEsol": 534.92}, "shifts": [{"from": "the substrate's own line", "eV": {"r²SCAN": 0.05, "HSE06": 0.05, "PBEsol": 0.04}, "initial-state_part_in_r²SCAN_eV": 0.19, "final-state_part_in_r²SCAN_eV": -0.14}], "in_r²SCAN": {"bader_charge_without_and_with_the_hole_e": [-1.21, -0.76], "correction_for_the_hole's_images_already_included_eV": 2.73}}], "agreement_of_the_functionals": {"shifts_whose_sign_they_agree_on": 5, "shifts_whose_sign_they_disagree_on": 0, "other_shifts_within_0.1_eV_of_zero_in_one_or_more": 2, "their_mean_span": "0.06 eV, or 18% of the shifts' mean size"}, "clean_face's_top_atoms'_binding_energies_in_r²SCAN_eV": ["O bonded to 2 H and Hf, 0.0 Å deep: 537.98", "Hf bonded to 6 O, 2.1 Å deep: 21.13", "O bonded to H and Hf, 0.3 Å deep: 535.97", "O bonded to H and 2 Hf, 1.0 Å deep: 536.33", "Hf bonded to 7 O, 2.6 Å deep: 21.05", "O bonded to 3 Hf, 1.7 Å deep: 534.41", "O bonded to 4 Hf, 3.0 Å deep: 535.10", "O bonded to 3 Hf, 2.3 Å deep: 534.28"], "structure": {"about": "In Å, with z along the outward normal. The atoms with lines are numbered, and the rest of the species and the slab's nearest atoms follow.", "cell_ang": [[11.87, 0.0, 0.0], [-4.945, 11.033, 0.0], [0.0, 0.0, 26.0]], "atoms": ["Ta1 0.00 0.00 0.00", "N2 1.21 1.93 -0.31", "C3 -2.56 -1.42 0.75", "N4 -0.66 0.81 1.74", "Hf5 1.75 1.86 -2.61", "O6 0.72 -0.34 -2.02", "O7 -1.35 0.81 -1.06", "C 0.32 3.05 0.11", "C 2.41 2.14 0.54", "H 0.78 4.01 -0.13", "H -0.65 3.00 -0.38", "H 0.17 3.01 1.19", "H 3.16 1.38 0.40", "H 2.13 2.14 1.60", "H 2.86 3.12 0.33", "C 3.10 -0.91 0.83", "N 1.64 -0.94 0.96", "C 1.33 -1.70 2.17", "H 3.39 -0.53 -0.15", "H 3.51 -1.92 0.94", "H 3.54 -0.29 1.61", "H 1.59 -2.76 2.04", "H 0.28 -1.63 2.44", "H 1.92 -1.33 3.02", "C -1.93 1.48 1.94", "C 0.14 1.02 2.94", "H -2.62 1.32 1.12", "H -1.79 2.57 2.06", "H -2.41 1.12 2.86", "H 0.18 2.09 3.19", "H -0.32 0.52 3.80", "H 1.15 0.66 2.82", "N -1.25 -1.73 0.18", "C -0.91 -3.09 0.60", "H -3.02 -0.55 0.27", "H -3.24 -2.27 0.64", "H -2.49 -1.21 1.83", "H -0.96 -3.20 1.69", "H -1.64 -3.81 0.18", "H 0.07 -3.39 0.25", "H -2.77 1.41 -0.87", "H 1.72 -2.14 -0.18", "H -2.27 -2.35 -1.25", "H 4.09 1.59 -1.31", "O 3.02 3.37 -2.98", "Hf -1.28 0.25 -3.09", "O 0.63 3.67 -2.45", "O 2.67 0.79 -4.21", "O 0.03 1.71 -3.89", "O 3.55 0.96 -1.80", "O 1.85 -2.84 -0.88", "H 3.49 4.87 -0.84", "Hf 1.25 -2.27 -2.94", "O -3.71 1.78 -0.87", "H 2.76 -3.24 -0.83", "O 2.65 5.43 -0.90", "O -2.89 -2.87 -1.83", "O 4.78 3.98 -1.14", "H -3.58 2.74 -0.87", "O -2.22 4.56 -1.80", "O -0.77 -1.70 -3.73", "O -0.06 -3.85 -2.40", "H -1.68 5.28 -1.40", "H 2.97 6.35 -0.94"]}, "run_times": ["the ground state of a slab in VASP, in PBEsol and then r²SCAN and then HSE06, with its answer to a field (180 atoms): 8,272 s on 16 vCPUs (AMD EPYC).", "a core hole of a slab in VASP, in PBEsol and then r²SCAN and then HSE06, 7 runs (180 atoms): 2,491 to 3,903 s each on 16 vCPUs (AMD EPYC, Intel Xeon)."]}